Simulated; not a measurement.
{"formula": "AlTa3N4", "space_group": "Pm-3m", "property": "core-level binding energy in X-ray photoemission", "of": {"line": "Al 2p3/2"}, "method": {"name": "HSE06 without the valence electrons' spin–orbit coupling, with a core electron lifted to the Fermi level on one atom in a supercell of 64 atoms, and the valence electrons relaxed (ΔSCF)", "program": "dft", "known_error": "In our tests without moments, this calculation in HSE06 missed 25 measured lines of B to Ti by 0.45 eV on average, mostly on the low side."}, "notes": ["The energies are the calculation's own, with no measured line to set their scale. In the supercell, the DFT code's search for a lower state of the electrons was off. Satellites, vibrations and surfaces are left out."], "structure": {"cell": {"a": 4.356}, "sites": [["Al", "1a", 0, 0, 0], ["Ta", "3c", 0, 0.5, 0.5], ["N", "1b", 0.5, 0.5, 0.5], ["N", "3d", 0.5, 0, 0]], "relaxed_in": "r²SCAN", "starting_structure": "an ordered model of a disordered alloy, made by putting other elements into a structure from the Materials Project or the Crystallography Open Database and relaxing it with the learned potential PET-OMat"}, "values": {"binding_energy_from_the_fermi_level_eV": 74.91, "counted_from": "the Fermi level"}, "ground_state": {"method": "r²SCAN", "program": "dft", "energy_above_hull_meV_per_atom": 570, "magnetic_order": "none"}, "notes_on_the_results": {"notes": ["The same calculation in plain r²SCAN gives 76.60 eV. Part of that difference is the core's own, and alike in all of the element's crystals."]}, "run_times": {"this_property": ["HSE06 single point (8 atoms, 256 k-points): 17 s on 16 vCPUs (AMD EPYC).", "HSE06 ΔSCF core-level binding energy from a ground state and a spin-polarised core-hole run (64 atoms, 32 k-points): 36 min on 16 vCPUs (AMD EPYC).", "r²SCAN single point (8 atoms, 256 k-points): 5 s on 4 vCPUs (AMD EPYC).", "r²SCAN ΔSCF core-level binding energy from a ground state and a spin-polarised core-hole run (64 atoms, 32 k-points): 39 s on 16 vCPUs (AMD EPYC).", "Together these used 9.8 vCPU-hours."]}}